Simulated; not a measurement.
{"series": "Loss of Me from MMe2Cl2 as a radical, in the gas", "what_changes": "the central atom, M", "about": "These values are gathered from the members' own records, and the series may have further members that aren't given here. A pair of members is compared in the methods that have both. The methods disagree on it if two put it in opposite orders, each by more than any stated margin, and it's otherwise too close to tell if one is within that margin. Signs are counted likewise. A percentage is null where the mean size is within the margin. Agreement between methods doesn't show that they're right.", "quantities": [{"quantity": "the reaction's enthalpy at 298 K, in kJ/mol", "methods_and_checks": ["Single points, in Gaussian bases, on PBE0-D3(BJ) structures, with shared vibrational and spin–orbit terms. CCSD(T) is in a triple-zeta basis, with MP2's correction to quadruple zeta. A member may never have been made. The check that follows covers only the members that are marked as within it. On 36 measured main-group bond enthalpies (nearly all to H, halogens or alkyls, and none of them to Ga or In), ωB97M-V is off by a mean of 10 kJ/mol (3.1%), and passes the marks that were set beforehand."], "members": [{"member": "SiMe2Cl2", "note": "It's within the check.", "ωB97M-V": 398.7, "PBE0-D3(BJ)": 377.0, "r²SCAN-D4": 359.8, "ωB97M(2)": 398.4, "CCSD(T)": 389.7}, {"member": "GeMe2Cl2", "note": "It's within the check.", "ωB97M-V": 330.6, "PBE0-D3(BJ)": 322.1, "r²SCAN-D4": 303.3, "ωB97M(2)": 340.4, "CCSD(T)": 337.0}, {"member": "SnMe2Cl2", "note": "It's within the check.", "ωB97M-V": 286.9, "PBE0-D3(BJ)": 276.2, "r²SCAN-D4": 256.1, "ωB97M(2)": 293.2, "CCSD(T)": 288.5}], "agreement": {"margin": 4.0, "all methods": {"on_each_member's_sign": {"agree": 3, "disagree": 0}, "on_each_pair's_order": {"agree": 3, "disagree": 0}}, "PBE0-D3(BJ) against ωB97M-V": {"on_each_member's_sign": {"agree": 3, "disagree": 0}, "on_each_pair's_order": {"agree": 3, "disagree": 0}, "mean_difference": -13.6, "mean_absolute_difference_as_percent_of_the_mean_size": 4.0, "mean_absolute_difference_in_changes_between_members_as_percent_of_their_mean_size": 11.8}, "r²SCAN-D4 against ωB97M-V": {"on_each_member's_sign": {"agree": 3, "disagree": 0}, "on_each_pair's_order": {"agree": 3, "disagree": 0}, "mean_difference": -32.3, "mean_absolute_difference_as_percent_of_the_mean_size": 9.5, "mean_absolute_difference_in_changes_between_members_as_percent_of_their_mean_size": 10.4}, "ωB97M(2) against ωB97M-V": {"on_each_member's_sign": {"agree": 3, "disagree": 0}, "on_each_pair's_order": {"agree": 3, "disagree": 0}, "mean_difference": 5.27, "mean_absolute_difference_as_percent_of_the_mean_size": 1.6, "mean_absolute_difference_in_changes_between_members_as_percent_of_their_mean_size": 9.0}, "CCSD(T) against ωB97M-V": {"on_each_member's_sign": {"agree": 3, "disagree": 0}, "on_each_pair's_order": {"agree": 3, "disagree": 0}, "mean_difference": -0.333, "mean_absolute_difference_as_percent_of_the_mean_size": 1.7, "mean_absolute_difference_in_changes_between_members_as_percent_of_their_mean_size": 13.8}}}, {"quantity": "the length of the bond that breaks, in Å", "methods_and_checks": ["Relaxed in PBE0-D3(BJ), in the DFT code. On 33 measured gas-phase bond lengths, PBE0-D3(BJ) is off by a mean of 0.009 Å (0.5%), and passes the marks that were set beforehand."], "members": [{"member": "SiMe2Cl2", "PBE0-D3(BJ)": 1.85}, {"member": "GeMe2Cl2", "PBE0-D3(BJ)": 1.927}, {"member": "SnMe2Cl2", "PBE0-D3(BJ)": 2.122}]}]}